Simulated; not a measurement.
{"formula": "Ca4SbPO", "space_group": "I4mm", "property": "Seebeck coefficient against doping and temperature", "of": {"carriers": "electrons"}, "method": {"name": "Boltzmann equation at a constant relaxation time, on r²SCAN's bands with spin–orbit coupling", "program": "The DFT code and BoltzTraP2 26.3.1", "known_error": "In our only tests with gaps over 1 eV in r²SCAN, on three oxides and TiCoSb, whose gaps reach 2.2 eV, it fell short of all 14 measured coefficients, typically by a third. Our checks add no k-points between the lines that a note describes, so a value can occasionally be off by several times what they show, above all where many bands cross near an edge, as in a supercell."}, "notes": ["Each mass is that of one parabolic band with as many electrons and the same conductivity or Seebeck coefficient.", "The values without an axis are for grains of all orientations side by side.", "While one sign of carrier conducts, the coefficient depends on how the relaxation time changes with energy, and not on its length. The second set of values has scattering in proportion to the density of states, which in doped crystals missed measurements by more, nearly always falling short, and sometimes had the wrong sign.", "Doping only moves the Fermi level in the static crystal's bands, which is crude at 10²¹ per cm³. Phonon drag and polarons are left out, and whether the crystal can be so doped or so heated isn't calculated.", "The remaining notes are on the crystal's structure and ground state.", "The gap in r²SCAN is typically 20 to 30% too narrow, by our tests.", "With spin–orbit coupling a gap in r²SCAN is usually too narrow, so it needn't be nearer the real one than the gap without."], "caution": "Some of these results are doubtful; see the notes after them.", "values": {"net_doping_per_cm3": [1e+18, 1e+19, 1e+20, 1e+21], "seebeck_coefficient_microvolt_per_K": {"300 K": [-364, -178, -55, null], "600 K": [-459, -266, -107, null], "900 K": [-522, -326, -154, -75]}, "seebeck_coefficient_with_scattering_by_density_of_states_microvolt_per_K": {"300 K": [-313, -132, -20, null], "600 K": [-399, -206, -49, null], "900 K": [-451, -256, -80, 26]}, "seebeck_coefficient_by_axis_microvolt_per_K": {"a": {"300 K": [-363, -178, -55, null], "600 K": [-459, -266, -108, null], "900 K": [-523, -328, -156, -71]}, "c": {"300 K": [-367, -182, -53, null], "600 K": [-457, -263, -91, null], "900 K": [-509, -313, -132, null]}}, "conductivity_over_relaxation_time_1e18_per_ohm_m_s": {"300 K": [0.091, 0.88, 7.1, null], "600 K": [0.08, 0.79, 6.6, null], "900 K": [0.07, 0.69, 6.0, 32]}, "conductivity_over_relaxation_time_by_axis_1e18_per_ohm_m_s": {"a": {"300 K": [0.12, 1.2, 9.6, null], "600 K": [0.11, 1.1, 9.0, null], "900 K": [0.095, 0.94, 8.2, 45]}, "c": {"300 K": [0.024, 0.24, 2.0, null], "600 K": [0.022, 0.22, 1.8, null], "900 K": [0.018, 0.18, 1.5, null]}}, "undoped_seebeck_coefficient_microvolt_per_K": {"600 K": -324, "900 K": -232}, "undoped_seebeck_coefficient_with_scattering_by_density_of_states_microvolt_per_K": {"600 K": -771, "900 K": -578}, "undoped_seebeck_coefficient_by_axis_microvolt_per_K": {"a": {"600 K": -311, "900 K": -222}, "c": {"600 K": -464, "900 K": -336}}, "undoped_conductivity_over_relaxation_time_1e18_per_ohm_m_s": {"600 K": 4.7e-06, "900 K": 0.00081}, "undoped_conductivity_over_relaxation_time_by_axis_1e18_per_ohm_m_s": {"a": {"600 K": 6.4e-06, "900 K": 0.0011}, "c": {"600 K": 1.2e-06, "900 K": 0.0002}}, "undoped_carriers_of_each_sign_per_cm3": {"600 K": 37000000000000.0, "900 K": 7400000000000000.0}, "fermi_level_above_the_conduction_band_bottom_eV": {"300 K": [-0.04, 0.03, 0.19, null], "600 K": [-0.15, -0.02, 0.17, null], "900 K": [-0.28, -0.09, 0.13, 0.5]}, "conductivity_mass_in_electron_masses": {"300 K": [0.31, 0.32, 0.4, null], "600 K": [0.35, 0.36, 0.43, null], "900 K": [0.4, 0.41, 0.47, 0.88]}, "seebeck_mass_in_electron_masses": {"300 K": [0.36, 0.37, 0.4, null], "600 K": [0.38, 0.39, 0.42, null], "900 K": [0.41, 0.42, 0.46, 0.87]}, "highest_power_factor_over_relaxation_time_1e10_W_per_m_K2_s": {"300 K": 2.9, "600 K": null, "900 K": 18}, "doping_at_that_power_factor_per_cm3": {"300 K": 2e+19, "600 K": null, "900 K": 1e+21}, "seebeck_coefficient_at_that_power_factor_microvolt_per_K": {"300 K": -136, "600 K": null, "900 K": -75}, "with_a_coefficient_of_at_least_100_microvolt_per_K": {"highest_power_factor_over_relaxation_time_1e10_W_per_m_K2_s": {"600 K": 7.8, "900 K": null}, "doping_at_that_power_factor_per_cm3": {"600 K": 6e+19, "900 K": null}, "seebeck_coefficient_at_that_power_factor_microvolt_per_K": {"600 K": -137, "900 K": null}}, "gap_of_these_bands_eV": 1.4}, "structure": {"cell": {"a": 4.565, "c": 16.026}, "sites": [["Ca", "2a", 0, 0, 0], ["Ca", "2a", 0, 0, 0.3506], ["Ca", "4b", 0, 0.5, 0.1572], ["Sb", "2a", 0, 0, 0.8033], ["P", "2a", 0, 0, 0.5309], ["O", "2a", 0, 0, 0.1444]], "relaxed_in": "r²SCAN", "starting_structure": "a calculated one from the Open Quantum Materials Database"}, "ground_state": {"method": "r²SCAN", "program": "dft", "energy_above_hull_meV_per_atom": 5, "magnetic_order": "none"}, "notes_on_the_results": {"notes": ["The bands have a gap of 1.40 eV, against a gap of 1.52 eV without spin–orbit coupling.", "Within 0.3 eV of their bottom, the conduction bands have minima at the zone-boundary point k = (0, 0, 1) (one valley). Here k is in the reciprocal axes of the conventional cell. Valleys with a barrier of under 15 meV between them count as one. Where two bands cross, the interpolation can make the crossing look like a valley.", "The sums count the calculated bands' states within 1.2 eV of the band edges, with BoltzTraP2's limit on the Fermi function's argument (fd._FD_XMAX) set to 60. For the second set, our script finds the mean squared velocity at each energy in bins of 0.005 meV, on up to eight randomly shifted k-meshes.", "BoltzTraP2 interpolated the bands from 218 k-points that symmetry leaves distinct, and misses further points near the edges by about 1 meV. The crystal's lattice planes lie up to 8.0 Å apart, so each k-point near a band edge was put on a line of 12 across the zone, at right angles to those planes. As a check, the sums were repeated with lines of half as many, and with a Fourier series that is smoother from one line to the next, each time with other random shifts. That changes the given tables of Seebeck coefficients and conductivities by 3% or less, with a coefficient's size taken as at least 86 μV/K and at most 500. Any that it changes by over 5%, or doesn't give, is null, as is an axis's coefficient wherever its conductivity is. So is any mass or power factor that rests on one, or itself changes by over 10%, or whose best doping isn't settled.", "The undoped values hang on the gap, and the coefficient above all on the assumption that electrons and holes have the same relaxation time. At 600 and 900 K they hold only for a perfect crystal, since a real one's defects can outnumber so few carriers. At 300 K so few carriers cross the gap that they aren't given.", "A Seebeck coefficient is also null where the Fermi level would lie over 0.5 eV beyond the gap, which wasn't calculated.", "The highest power factor is sought among the dopings of 10¹⁷ to 10²¹ per cm³ that give the coefficient the carriers' own sign, and leave the Fermi level within 0.5 eV of the gap. At 900 K it is still rising at one of those limits. At 900 K its coefficient is under 100 μV/K in size, so the carriers' own conduction of heat would leave a poor thermoelectric."]}, "run_times": {"this_property": ["r²SCAN+SOC single point with band energies, 3 runs (7 atoms, 75 k-points): from 10 s (bands at 30 k-points) to 14 s (bands at 47 k-points) on 16 vCPUs (AMD EPYC), summing to 38 s.", "r²SCAN+SOC single point with band energies (7 atoms, 75 k-points, bands at 108 k-points): 3.1 min on 4 vCPUs (Intel Xeon).", "BoltzTraP2, band interpolation and Boltzmann transport, 3 runs (7 atoms, 18 bands): from 28 s (149 irreducible k-points) to 33 s (218 irreducible k-points) on 4 vCPUs (AMD EPYC), summing to 90 s.", "BoltzTraP2, band interpolation and search for valleys (7 atoms, 18 bands, 116 irreducible k-points): 3 s on 4 vCPUs (Intel Xeon).", "Together these used 29 vCPU-minutes."]}}